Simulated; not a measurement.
{"formula": "Sr2AgF6", "space_group": "P-1", "property": "effective masses", "method": {"name": "r²SCAN without spin–orbit coupling or phonons, as the bare bands' conductivity masses, averaged over each edge's carriers at 300 K", "program": "The DFT code and BoltzTraP2 26.3.1"}, "notes": ["A carrier's mass is the harmonic mean over directions.", "The distance to the next band is the least at one k-point, among the states within 0.1 eV of the edge.", "The moments are held in their order, which a real crystal may have lost at 300 K. Another order, even of nearly the same energy, can halve or double a heavy mass.", "Values are capped at 50 mₑ. A heavier mass is only rough, and the interpolation's noise can make it far too light.", "The remaining notes are on the crystal's structure and ground state.", "r²SCAN can choose the wrong magnetic order, or give one to a crystal that really has none."], "caution": "Some of these results are doubtful; see the notes after them.", "structure": {"cell": {"a": 4.114, "b": 5.662, "c": 6.735, "alpha": 108.13, "beta": 106.88, "gamma": 95.03}, "sites": [["Ag", "1a", 0, 0, 0], ["Sr", "2i", 0.3312, 0.3316, 0.6682], ["F", "2i", 0.149, 0.4516, 0.3388], ["F", "2i", 0.1936, 0.9481, 0.3156], ["F", "2i", 0.4368, 0.245, 0.0194]], "relaxed_in": "r²SCAN", "starting_structure": "a calculated one from the Alexandria database"}, "values": {"electron_mass_mₑ": 30, "electron_masses_by_direction_mₑ": {"at 11° from [110]": 12, "at 7° from [1−10]": "over 50", "normal to the ab plane": "over 50"}, "electron_density_of_states_mass_mₑ": 16, "effective_density_of_conduction_states_at_300_K_per_cm3": 1.6e+21, "distance_to_the_next_conduction_band_of_its_spin_eV": 3.9, "hole_mass_mₑ": 26, "hole_masses_by_direction_mₑ": {"at 22° from a": 12, "at 17° from b": 38, "normal to the ab plane": "over 50"}, "hole_density_of_states_mass_mₑ": 13, "effective_density_of_valence_states_at_300_K_per_cm3": 1.1e+21, "distance_to_the_next_valence_band_of_its_spin_eV": 0.09}, "ground_state": {"method": "r²SCAN", "program": "dft", "energy_above_hull_meV_per_atom": 47, "magnetic_order": "antiferromagnetic"}, "notes_on_the_results": {"notes": ["Electrons: 12.3 mₑ at 11° from [110], 53 at 7° from [1−10] and 2100 normal to the ab plane, with a harmonic mean of 29.8. Their density-of-states mass, with all bands and valleys, is 16.3 mₑ. At the edge's own wavevector, the next band of its spin lies 6.73 eV higher. Among the states within 0.1 eV of the edge, that vertical distance falls to about 3.90 eV.", "Holes: 11.5 mₑ at 22° from a, 38.5 at 17° from b and 560 normal to the ab plane, with a harmonic mean of 26.2. Their density-of-states mass, with all bands and valleys, is 12.7 mₑ. At the edge's own wavevector, the next band of its spin lies 0.25 eV lower. Among the states within 0.1 eV of the edge, that vertical distance falls to about 0.09 eV.", "The gap of these bands, 1.31 eV, is well under HSE06's, 3.05, so their edges may be other states than the real ones, or have other shapes.", "The magnetic cell is twice as large as the crystal's primitive cell. That folds the bands, so the next band can be the same one, brought from another wavevector.", "The remaining notes are on the crystal's structure and ground state.", "The crystal's relaxation began in space group Immm with 9 atoms in the primitive cell, and didn't keep that symmetry.", "Another structure of this formula, one built by analogy with a form of Sr₂CuF₆, in space group Cmce, lies 44 meV per atom below the crystal.", "Without a U, the gap in r²SCAN of a compound with moments on an open d shell can be several times too narrow."], "on_the_method": {"known_error": "We have no test on magnets or on bands as narrow as its electrons' and holes', whose masses depend strongly on the functional, and whose real carriers often hop as small polarons."}}, "run_times": {"this_property": ["r²SCAN single point with band energies, 4 runs (18 atoms, 192 k-points, spin-polarised): from 2.1 min (bands at 115 k-points) to 6.7 min (bands at 320 k-points) on 16 vCPUs (Intel Xeon), summing to 14 min.", "BoltzTraP2, band interpolation and Boltzmann transport (18 atoms, 8 bands, 177 irreducible k-points): 8 s on 4 vCPUs (AMD EPYC).", "Together these used 3.9 vCPU-hours."]}}